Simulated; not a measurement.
{"material": "amorphous SiO₂/largely crystalline HfO₂ with an oxide layer of 50% Ba and 50% La", "family": "dipole layers between amorphous silica and largely crystalline hafnia", "design": {"dopant": "Ba", "codopant": "La", "share": 50}, "added_cations_1e14_per_cm2": {"Ba": 3.63, "La": 3.63}, "method": "Learned potentials made this structure. NEP89 quenched the two films, and PET-MAD relaxed them, and then, with every mass set to 25 u, melted the middle of the stack at 5000 K, held it at 3200 K for 4.5 ps, cooled it to 1400 K in 9 ps and then to 100 K, and relaxed it. r²SCAN at 500 eV (PAW, Γ point, dipole correction) then relaxed it for up to 12 steps, towards 0.12 eV/Å. Atoms tagged 0 stayed where the potentials put them, and those tagged 2 moved as one body. The undoped stacks' and crystalline oxides' values were calculated beforehand in the DFT code, with the same PAW files. A threshold shift is the vacuum step of a blank, which is the same stack with a layer of HfO₂, less this stack's.", "check_against_measurements": "This method missed its check: for six elements, differences between mean shifts were 0.32 V off, where 0.25 was allowed and predicting no change gives 0.44. That supports a large change's direction, and not its size. The other quantities are unchecked. No measured shift was compared for Ba.", "limits": "There is no silicon channel, gate metal or fixed charge, and the layer was put at the interface by hand. The potentials have no explicit long-range electrostatics. PET-MAD's energies favour large dipoles more than r²SCAN's do, so it probably exaggerates differences between layers. The slab's free faces can set its gap. The melt's height is fixed by an assumed volume for each oxide, which the added thickness mostly repeats.", "note": "This is one small glass. Its step scatters from glass to glass by 0.6 to 1.2 V, depending on the layer, so only the mean of many is a prediction. A state's shares are as the DFT code divides it among the atoms, and another division would give other shares.", "zero_of_the_shifts": "The blank only adds HfO₂ to HfO₂, which should shift nothing, yet its vacuum step lies 0.26 ± 0.05 V from that of the stack with no layer, for an unknown cause. So the zero of these shifts is unsure by about that much, and those from the blank were mostly more negative than the measured ones.", "threshold_shift_of_all_cells_V": {"mean": -1.017, "standard_error": 0.071, "cells": 128, "mean_from_the_stack_with_no_layer": -0.752}, "r2SCAN": {"vacuum_step_hafnia_less_silica_eV": -0.441, "slab_gap_eV": 4.006, "highest_filled_state_shares": {"Si": 0.0, "O": 0.95, "Hf": 0.03, "Ba": 0.0, "La": 0.01}, "lowest_empty_state_shares": {"Si": 0.27, "O": 0.63, "Hf": 0.02, "Ba": 0.03, "La": 0.05}, "threshold_shift_V": -0.41, "largest_force_left_eV_per_angstrom": 0.744, "dopants": {"Ba": {"effective_coordination_number": 6.05, "oxygen_bond_angstrom": 2.79, "share_of_its_oxygens_on_Si": 0.6, "share_of_its_oxygens_on_Hf": 0.55}, "La": {"effective_coordination_number": 5.32, "oxygen_bond_angstrom": 2.404, "share_of_its_oxygens_on_Si": 0.67, "share_of_its_oxygens_on_Hf": 0.43}}, "Si_O_Si_bridges": 40, "oxygens_on_one_Si": 16, "O_O_bonds": 0}, "structure_from_the_learned_potentials": {"cell_angstrom": [10.5, 10.5, 30.0], "elements": "Si O Si O O O O O O Si O O O O Si Si O Si O Si O O O O Si O Si Si O O Si O O Si Si Si O O O Si O Si O O O Si Si Si Si O O O O O O O O O O O Si Si O O Si O O Si O O O O O O O Hf Hf O O Hf O O O Hf O O Hf O Hf O O Hf O Hf O O Hf Hf O O Hf O O Hf O O O O Hf Hf Hf O O O O O Hf O Hf O O O O O O O O Hf Hf O O O Hf Hf Hf O O O O O O Hf Hf O O O O O Ba Ba O O La O La O Ba O Ba La O La", "tags": "000101000011010100011110011110011111011001010010000110010001110111100011112121111121212121212111112212112121222211122122222112111221221212221222111111111111111111", "positions_angstrom": [[9.522, 5.212, 6.646], [1.116, 10.161, 7.856], [8.882, 2.516, 6.639], [6.502, 0.943, 13.376], [2.77, 6.05, 5.813], [7.532, 8.12, 14.415], [8.828, 3.955, 5.862], [6.67, 3.954, 9.212], [2.35, 8.626, 5.931], [1.227, 9.735, 6.266], [1.099, 7.184, 16.255], [0.7, 6.437, 13.804], [7.623, 1.512, 6.372], [4.285, 8.388, 10.215], [9.323, 7.994, 6.585], [3.41, 4.422, 9.38], [2.025, 3.406, 5.551], [4.542, 7.228, 9.096], [2.175, 1.933, 7.601], [2.372, 0.484, 12.94], [7.781, 0.182, 11.095], [0.945, 1.789, 9.909], [2.672, 1.864, 12.006], [5.944, 7.46, 8.277], [6.15, 8.318, 6.897], [2.859, 9.67, 12.003], [1.084, 5.828, 15.257], [0.13, 8.221, 9.541], [2.907, 0.157, 9.543], [8.635, 5.38, 8.013], [1.447, 2.0, 6.144], [7.838, 8.131, 10.102], [6.084, 2.167, 11.144], [6.028, 2.284, 17.765], [8.555, 6.744, 10.723], [1.563, 2.754, 11.116], [1.71, 0.561, 5.423], [4.276, 3.097, 9.611], [10.139, 7.048, 10.567], [3.375, 7.465, 6.381], [9.518, 6.581, 5.803], [7.29, 1.456, 12.058], [7.717, 8.217, 6.478], [4.295, 5.756, 9.738], [3.365, 7.484, 8.007], [2.111, 4.739, 6.527], [2.931, 9.289, 10.416], [8.258, 4.146, 8.988], [6.875, 0.624, 7.538], [3.033, 4.495, 7.822], [9.944, 7.774, 8.091], [8.315, 2.6, 12.446], [0.519, 3.303, 12.141], [5.924, 9.937, 6.99], [8.842, 2.826, 8.236], [9.934, 9.62, 10.001], [4.935, 7.755, 5.926], [0.576, 4.932, 7.025], [10.242, 9.147, 5.897], [1.691, 8.353, 9.906], [8.32, 9.745, 9.896], [5.795, 2.657, 9.639], [5.98, 1.523, 8.53], [0.006, 4.657, 15.599], [7.147, 6.731, 13.672], [8.532, 5.075, 10.395], [7.693, 5.445, 14.482], [1.67, 0.915, 8.754], [10.326, 1.927, 6.267], [8.086, 10.448, 8.383], [2.196, 4.112, 10.399], [5.583, 6.609, 13.294], [5.388, 2.913, 19.185], [1.474, 0.723, 20.952], [1.372, 4.611, 24.572], [3.35, 0.527, 16.33], [8.377, 6.056, 23.042], [8.405, 0.962, 20.9], [8.513, 6.312, 20.938], [10.1, 4.744, 20.311], [10.091, 8.652, 18.29], [4.68, 0.988, 20.931], [6.62, 2.22, 22.566], [10.282, 1.811, 20.311], [1.366, 2.168, 24.51], [0.887, 0.304, 13.418], [3.121, 3.464, 24.148], [3.215, 4.716, 19.596], [6.622, 3.47, 24.153], [1.745, 8.563, 19.916], [4.875, 9.862, 24.569], [3.206, 10.303, 20.062], [10.119, 7.463, 22.551], [3.102, 6.749, 20.262], [8.187, 8.74, 20.013], [1.168, 3.392, 20.841], [9.99, 7.736, 20.205], [3.061, 2.901, 20.454], [6.625, 10.19, 22.756], [8.378, 9.868, 24.567], [4.976, 8.162, 17.696], [3.125, 4.934, 22.757], [4.936, 6.207, 21.004], [6.506, 7.529, 20.412], [10.122, 10.19, 22.745], [10.167, 3.34, 18.882], [3.12, 2.213, 22.561], [6.704, 9.206, 17.616], [4.875, 0.805, 23.047], [10.125, 8.717, 24.135], [1.373, 0.802, 23.034], [10.114, 2.217, 22.555], [3.121, 7.048, 18.246], [4.499, 9.152, 15.838], [3.4, 9.697, 18.097], [8.373, 2.175, 24.518], [4.875, 6.053, 23.045], [2.868, 1.582, 19.037], [3.126, 8.716, 24.139], [6.635, 7.468, 22.56], [3.129, 7.462, 22.556], [3.127, 10.186, 22.748], [4.869, 4.614, 24.577], [7.333, 1.535, 18.493], [10.058, 6.191, 18.952], [1.375, 7.42, 24.504], [4.728, 8.593, 19.998], [1.54, 8.515, 17.729], [8.513, 10.077, 18.268], [8.385, 7.424, 24.517], [6.624, 4.941, 22.763], [4.948, 6.611, 16.311], [8.373, 0.809, 23.04], [1.374, 6.048, 23.038], [6.952, 2.307, 20.479], [4.868, 2.171, 24.522], [10.126, 0.691, 18.742], [4.88, 7.421, 24.515], [8.374, 4.619, 24.574], [10.124, 4.935, 22.753], [6.182, 3.599, 16.833], [6.63, 8.718, 24.145], [10.12, 3.464, 24.144], [1.376, 9.862, 24.559], [8.358, 3.611, 20.62], [6.236, 6.733, 18.654], [3.432, 0.604, 14.204], [1.2, 6.171, 20.938], [4.672, 2.883, 13.755], [8.047, 5.586, 17.055], [8.766, 10.462, 16.328], [5.305, 1.145, 16.849], [3.923, 4.699, 17.292], [8.129, 6.679, 12.287], [6.7, 10.121, 15.318], [2.676, 5.358, 15.287], [0.255, 2.144, 16.643], [2.957, 2.463, 16.284], [10.229, 8.904, 14.45], [3.847, 7.331, 14.467], [1.53, 10.063, 16.421], [9.501, 4.531, 13.111]]}, "structure_after_r2SCAN": {"cell_angstrom": [10.5, 10.5, 30.0], "elements": "Si O Si O O O O O O Si O O O O Si Si O Si O Si O O O O Si O Si Si O O Si O O Si Si Si O O O Si O Si O O O Si Si Si Si O O O O O O O O O O O Si Si O O Si O O Si O O O O O O O Hf Hf O O Hf O O O Hf O O Hf O Hf O O Hf O Hf O O Hf Hf O O Hf O O Hf O O O O Hf Hf Hf O O O O O Hf O Hf O O O O O O O O Hf Hf O O O Hf Hf Hf O O O O O O Hf Hf O O O O O Ba Ba O O La O La O Ba O Ba La O La", "tags": "000101000011010100011110011110011111011001010010000110010001110111100011112121111121212121212111112212112121222211122122222112111221221212221222111111111111111111", "positions_angstrom": [[9.522, 5.212, 6.646], [1.116, 10.161, 7.856], [8.882, 2.516, 6.639], [6.078, 0.58, 13.144], [2.77, 6.05, 5.813], [7.171, 7.448, 14.486], [8.828, 3.955, 5.862], [6.67, 3.954, 9.212], [2.35, 8.626, 5.931], [1.227, 9.735, 6.266], [0.452, 6.931, 15.828], [0.179, 6.173, 13.42], [7.623, 1.512, 6.372], [4.274, 8.41, 10.184], [9.323, 7.994, 6.585], [3.397, 4.406, 9.391], [2.025, 3.406, 5.551], [4.542, 7.228, 9.096], [2.175, 1.933, 7.601], [2.106, 0.409, 12.861], [7.684, 0.003, 11.073], [0.845, 1.777, 9.818], [2.42, 1.822, 11.971], [5.944, 7.46, 8.277], [6.15, 8.318, 6.897], [2.724, 9.615, 11.958], [0.476, 5.567, 14.89], [0.107, 8.202, 9.552], [2.896, 0.16, 9.542], [8.635, 5.38, 8.013], [1.447, 2.0, 6.144], [7.838, 8.079, 9.965], [6.234, 2.191, 11.126], [5.498, 1.881, 17.245], [8.501, 6.72, 10.672], [1.405, 2.746, 11.042], [1.71, 0.561, 5.423], [4.295, 3.103, 9.666], [10.081, 7.054, 10.59], [3.375, 7.465, 6.381], [9.518, 6.581, 5.803], [7.14, 1.176, 12.096], [7.717, 8.217, 6.478], [4.268, 5.757, 9.738], [3.365, 7.484, 8.007], [2.111, 4.739, 6.527], [2.898, 9.271, 10.387], [8.258, 4.146, 8.988], [6.875, 0.624, 7.538], [3.033, 4.495, 7.822], [9.944, 7.774, 8.091], [8.218, 2.064, 12.858], [0.203, 3.295, 11.872], [5.924, 9.937, 6.99], [8.842, 2.826, 8.236], [9.917, 9.606, 10.001], [4.935, 7.755, 5.926], [0.576, 4.932, 7.025], [10.242, 9.147, 5.897], [1.676, 8.311, 9.862], [8.307, 9.682, 9.845], [5.813, 2.653, 9.647], [5.98, 1.523, 8.53], [-0.685, 4.468, 15.21], [6.62, 6.441, 13.325], [8.561, 5.034, 10.372], [6.801, 4.887, 13.776], [1.67, 0.915, 8.754], [10.326, 1.927, 6.267], [8.086, 10.448, 8.383], [2.158, 4.078, 10.375], [5.137, 6.775, 12.844], [4.828, 2.513, 18.624], [0.831, 0.308, 20.404], [0.676, 4.059, 24.038], [2.667, 0.352, 16.221], [7.682, 5.504, 22.508], [7.68, 0.376, 20.347], [7.808, 5.746, 20.405], [9.381, 4.279, 19.725], [9.45, 8.268, 17.881], [4.069, 0.472, 20.411], [5.925, 1.668, 22.032], [9.507, 1.373, 19.76], [0.67, 1.615, 23.976], [0.591, 0.154, 13.199], [2.425, 2.911, 23.615], [2.5, 4.172, 19.152], [5.926, 2.918, 23.619], [1.092, 8.082, 19.483], [4.18, 9.309, 24.035], [2.578, 9.756, 19.64], [9.423, 6.911, 22.018], [2.409, 6.23, 19.784], [7.484, 8.188, 19.501], [0.416, 2.904, 20.306], [9.304, 7.246, 19.703], [2.262, 2.354, 19.953], [5.93, 9.638, 22.222], [7.682, 9.316, 24.033], [4.27, 7.657, 17.215], [2.43, 4.382, 22.223], [4.244, 5.654, 20.483], [5.818, 6.988, 19.901], [9.426, 9.637, 22.211], [9.468, 2.91, 18.305], [2.424, 1.661, 22.027], [5.982, 8.729, 17.195], [4.18, 0.252, 22.513], [9.429, 8.165, 23.601], [0.677, 0.249, 22.5], [9.418, 1.665, 22.021], [2.455, 6.563, 17.782], [3.73, 8.648, 15.429], [2.778, 9.201, 17.697], [7.678, 1.623, 23.984], [4.18, 5.5, 22.512], [2.302, 1.021, 18.48], [2.431, 8.163, 23.605], [5.94, 6.916, 22.026], [2.433, 6.909, 22.022], [2.431, 9.634, 22.214], [4.174, 4.061, 24.043], [6.739, 1.073, 17.983], [9.343, 5.766, 18.401], [0.679, 6.868, 23.971], [4.045, 8.07, 19.582], [0.891, 8.182, 17.314], [7.824, 9.614, 17.802], [7.689, 6.872, 23.983], [5.928, 4.388, 22.229], [4.368, 6.143, 15.79], [7.677, 0.256, 22.506], [0.678, 5.495, 22.504], [6.251, 1.767, 19.969], [4.172, 1.618, 23.989], [9.418, 0.285, 18.188], [4.184, 6.869, 23.981], [7.679, 4.066, 24.04], [9.428, 4.382, 22.219], [5.693, 3.141, 16.248], [5.934, 8.166, 23.611], [9.425, 2.912, 23.611], [0.68, 9.309, 24.026], [7.76, 2.976, 20.14], [5.503, 6.19, 18.157], [3.095, 0.53, 14.142], [0.487, 5.657, 20.403], [4.643, 2.705, 13.711], [7.337, 5.413, 16.457], [8.029, 9.968, 15.859], [4.701, 0.75, 16.399], [3.271, 4.27, 16.896], [7.823, 6.641, 12.123], [5.928, 9.51, 14.885], [2.014, 5.019, 14.954], [-0.581, 1.736, 16.033], [2.189, 2.248, 16.111], [9.719, 8.709, 14.035], [3.184, 6.936, 13.996], [0.878, 9.797, 16.101], [9.035, 4.252, 12.915]]}, "run_times": ["melt and quench of 2 cells with the learned potential PET-MAD, 64 runs (162 atoms): 1,986 to 5,332 s each on 4 vCPUs (AMD EPYC, Intel Xeon).", "r²SCAN relaxation, 128 runs (162 atoms): 138 to 1,000 s each on 16 vCPUs (AMD EPYC, Intel Xeon).", "HSE06 single point, 4 runs (162 atoms): 457 to 751 s each on 16 vCPUs (AMD EPYC)."]}